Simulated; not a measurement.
{"step": "SiF4* → SiF3* + F*", "covered_by": "Cl*, 8 in the cell, or 5.2 a nm²", "face": "NbSi₂(10-12)", "about": "Part of a network of reactions for the thermal atomic layer deposition of NbSi2 on itself. The slab was cut from the crystal at rev-vdW-DF2's lattice (a = 4.810, c = 6.607 Å), and is 7.6 Å thick, with its lowest 52% of atoms held and Si outermost. In rev-vdW-DF2 it had the lowest surface energy, by only 1 to 3%, of 24 endings of 6 low-index faces that aren't polar, each in its smallest cell, at chemical potentials midway between those of the film's equilibria with its two neighbouring solids. In rev-vdW-DF2's tests of this slab with Cl, CO and an adatom, a finer k-mesh than the energies' moved an energy of adsorption by up to 0.006 eV (0.5%), a wider cell (where the site was the same) by 0.01 eV (1.0%), and more held layers by 0.03 eV (2.5%), where the percentages are of those energies' mean size.", "method": "Plane-wave PAW DFT in our DFT code. rev-vdW-DF2 made the structures and vibrations, from starts that learned potentials proposed, and r²SCAN+rVV10, optB88-vdW and RPBE are single points on those structures. optB88-vdW is close kin to rev-vdW-DF2, so their agreement shows little. RPBE has no dispersion, so it binds large fragments too weakly, to the slab and to each other. A star marks what is adsorbed. Energies are electronic, with no zero-point energy unless they say so. PET-MAD ran with D3 dispersion. The slab is Nb27Si60, with its lowest 45 atoms held, in a cell of 1.53 nm² by 25 Å, with a dipole correction. Its k-mesh is 2×2 shifted for structures and 3×3 shifted for energies, which are extrapolated from a Gaussian smearing of 0.2 eV. Each energy had a search for lower electronic states. rev-vdW-DF2's also tested for a magnet, and the other methods have spin only where it found one. In a bond or a structure the slab's atoms are marked (s) and the layer's (l), and z is from the slab's highest atom under the layer alone. Atoms count as bonded within 1.22 times the sum of their covalent radii plus 0.1 Å, and hollows of different stacking aren't told apart. Wavenumbers are with the slab held still, so by the reduced mass the stretch of a bond to one of its atoms is too low, by up to about half where that atom is much the lighter. The layer is held still too, so the stretch of a heavy atom's bond to one of its light atoms can be several times too low. The layer's copies are spectators, and whatever the equation names is added to them. Every structure has that same count, which stay whole on the slab but are arranged anew, and its energy is taken against the layer alone, as its own search arranged it, which needn't be the lowest way. What is added can squeeze the spectators into the rest of a small cell, which can cost more than on a wide face at this coverage. Only a metal atom that is added, bare or in a complex, may bond to spectators, and not if one of its ligands is their like. Any other bond to one counts as another species, and so as another step. Whether such a layer would form, or last at a process's temperature, isn't tested here. Each reactant and product is at its lowest found, in a cell of its own with the whole layer. But SiF4* was sought by landing the free molecule, so a lower form may lie behind a barrier. A path may pass through such a form, and the values still count from the given one.", "the_layer_alone_in_rev-vdW-DF2": {"copies_by_their_bonds": {"Cl to 1 Nb and 1 Si": 6, "Cl to 1 Si": 2}}, "search": "The learned potential PET-MAD began 18 scans and 40 guesses with the bonds half made, tried tops in 80 further arrangements of the spectators, and refined the lowest. DFT tried 3 of its lowest paths, and a lower one may exist. Moves between sites, of the spectators too, are taken to be faster than the step.", "known_errors": ["Against 15 barriers of small molecules on Ru, Rh, Ir and NiAl, derived from measurements (three are those of functionals that match molecular beams, one of them RPBE), the mean absolute error was 0.41 eV (46% of the mean size) in rev-vdW-DF2, 0.50 (55%) in r²SCAN+rVV10, 0.35 (39%) in optB88-vdW and 0.16 (18%) in RPBE. On average rev-vdW-DF2 put the 7 from the gas 0.56 eV (77%) too low, the 5 splittings on the surface 0.29 eV (31%) too low and the 3 recombinations 0.28 eV (22%) too high. In rev-vdW-DF2, 29 differences between them of over 0.2 eV (0.87 on average) were 58% off, and 86% had the right sign. So rev-vdW-DF2 missed our pass mark (0.2 eV and 25%, with differences under 50% off and 85% right in sign). RPBE met it. Trends between faces are barely tested. No measured case had a halogen, a precursor or a large ligand, or was on Mo or a silicide.", "That check is of clean faces. Among spectators only two values were checked, water's binding among O on Ru and CO's barrier to burning among O on Rh (with 0.44 of a layer, against the measured 0.5), and the mean absolute error was 0.18 eV (20% of the mean size) in rev-vdW-DF2, 0.33 (37%) in r²SCAN+rVV10, 0.18 (21%) in optB88-vdW and 0.27 (30%) in RPBE. These are too few for a pass.", "A lower arrangement may exist. A fragment that is no step's reactant has seldom had such a start.", "Of 161 random states and tops on covered faces, a search twice as long from another seed found one lower by over 0.1 eV for 29 (18%), by 1.12 eV at most, and only a higher one for 25. It found one for 1 of the 2 that had none.", "In 14 random cases with no spin in the narrower cells, VASP's r²SCAN+rVV10 gave the saddles' heights over their two ends within 0.008 eV of this program's on average (1.0% of their mean size), and 0.04 eV at worst."], "outcome": "The top is a saddle that was converged on DFT's forces, with a negative curvature along its mode. DFT relaxations from its two sides gave the structures before and after it. Those could stop at 0.05 eV/Å, so either may be a shelf and no true minimum.", "top_above_the_reactants_eV": {"covered": {"rev-vdW-DF2": 1.14, "r²SCAN+rVV10": 1.16, "optB88-vdW": 1.13, "RPBE": 1.47, "range": "0.34 eV, 28% of their mean size (0.03 eV without RPBE)"}, "clean": {"rev-vdW-DF2": 0.64, "r²SCAN+rVV10": 0.67, "optB88-vdW": 0.65, "RPBE": 0.88}}, "top_above_the_free_molecule_eV": {"covered": {"rev-vdW-DF2": 0.9, "r²SCAN+rVV10": 0.85, "optB88-vdW": 0.79, "RPBE": 1.62, "range": "0.83 eV, 80% of their mean size (0.11 eV without RPBE)", "signs": "agree"}, "clean": {"rev-vdW-DF2": 0.42, "r²SCAN+rVV10": 0.4, "optB88-vdW": 0.35, "RPBE": 0.96}}, "top_above_the_products_eV": {"covered": {"rev-vdW-DF2": 1.4, "r²SCAN+rVV10": 1.33, "optB88-vdW": 1.44, "RPBE": 1.67, "range": "0.34 eV, 23% of their mean size (0.11 eV without RPBE)"}, "clean": {"rev-vdW-DF2": 0.95, "r²SCAN+rVV10": 0.94, "optB88-vdW": 0.91, "RPBE": 0.86}}, "reaction_energy_eV": {"covered": {"rev-vdW-DF2": -0.26, "r²SCAN+rVV10": -0.17, "optB88-vdW": -0.31, "RPBE": -0.2, "range": "0.14 eV, 60% of their mean size (0.14 eV without RPBE)", "signs": "agree"}, "clean": {"rev-vdW-DF2": -0.31, "r²SCAN+rVV10": -0.27, "optB88-vdW": -0.26, "RPBE": 0.02}}, "rise_of_the_top_from_the_clean_face_eV": {"rev-vdW-DF2": 0.48, "r²SCAN+rVV10": 0.44, "optB88-vdW": 0.44, "RPBE": 0.66, "range": "0.22 eV, 44% of their mean size (0.04 eV without RPBE)", "signs": "agree"}, "rates": {"about": "By transition-state theory, at kT/h over the highest in free energy of the top and the two sides, with no tunnelling, diffusion or count of equivalent paths. Where two fragments meet, a constant is per site, and is to be multiplied by both coverages. The adsorbate's atoms vibrate harmonically on a rigid slab, with imaginary modes and those under 50 cm⁻¹ raised to that, which understates the entropy of what is loosely bound. They leave out the layer's own vibrations and the entropy of its arrangements.", "°C": [200, 300, 400], "forward": {"rev-vdW-DF2_zero_point_change_to_the_top_eV": -0.04, "rev-vdW-DF2_prefactor_over_the_top_at_300_°C_per_s": "5.9e+11", "log10_rate_constant_per_s": {"rev-vdW-DF2": [0.0, 2.1, 3.5], "r²SCAN+rVV10": [-0.1, 2.0, 3.4], "optB88-vdW": [0.1, 2.2, 3.6], "RPBE": [-3.5, -0.8, 1.1], "range": [3.6, 3.0, 2.5], "range_without_RPBE": [0.2, 0.2, 0.2]}}, "backward": {"rev-vdW-DF2_zero_point_change_to_the_top_eV": 0.0, "rev-vdW-DF2_prefactor_over_the_top_at_300_°C_per_s": "1.7e+12", "log10_rate_constant_per_s": {"rev-vdW-DF2": [-2.6, 0.0, 1.8], "r²SCAN+rVV10": [-1.9, 0.6, 2.3], "optB88-vdW": [-3.0, -0.4, 1.5], "RPBE": [-5.6, -2.5, -0.3], "range": [3.7, 3.1, 2.6], "range_without_RPBE": [1.1, 1.0, 0.8]}}, "from_the_gas": {"about": "Of an ideal gas that is trapped at every collision, and then either leaves or takes this step, on 15 sites a nm². It assumes a free way to where the path begins, which may be a ready hole in the layer, so the real chance may be orders of magnitude lower.", "collisions_per_site_and_s_at_10_Pa": [7900.0, 7200.0, 6600.0], "log10_chance_per_collision_if_the_way_in_is_free": {"rev-vdW-DF2": [-12.9, -11.1, -9.7], "r²SCAN+rVV10": [-12.3, -10.6, -9.4], "optB88-vdW": [-11.7, -10.1, -8.9], "RPBE": [-20.6, -17.4, -15.2], "range": [8.9, 7.3, 6.3], "range_without_RPBE": [1.2, 1.0, 0.8]}}}, "in_rev-vdW-DF2": {"apart": {"SiF4*": "it lies clear of the slab", "F*": "F to 1 Si", "SiF3*": "Si to 1 Si"}, "along_the_path": {"before": {"eV_against_the_top_on_the_structures_mesh": -1.11, "parting_Si2–F4_Å": 1.57, "bonded": "it lies clear of the slab"}, "top": {"eV_against_the_top_on_the_structures_mesh": 0.0, "parting_Si2–F4_Å": 1.71, "bonded": "Si to 1 Si"}, "after": {"eV_against_the_top_on_the_structures_mesh": -0.88, "parting_Si2–F4_Å": 2.96, "bonded": "Si to 1 Si; F to 1 Nb and 1 Si"}}, "at_the_top": {"bonds_to_the_slab_Å": {"Si2–Si(s)": [2.52]}, "own_bonds_Å": {"F1–Si2": 1.6, "Si2–F3": 1.6, "Si2–F4": 1.71, "Si2–F5": 1.65}, "bader_charge_e": -0.4, "bader_charges_e": {"F1": -0.85, "Si2": 3.0, "F3": -0.84, "F4": -0.87, "F5": -0.84}, "work_function_eV": {"the_layer_alone": 5.1, "with_it": 5.66}, "wavenumbers_cm-1": "61i 25 43 65 81 121 201 326 334 337 404 539 758 788 907", "to_the_nearest_spectators_Å": ["F4–Cl(l) 3.09", "F1–Cl(l) 3.38", "Si2–Cl(l) 3.61"], "structure_Å": "F1 0.00 0.00 2.56; Si2 -1.52 -0.38 2.22; F3 -2.51 -0.18 3.46; F4 -1.91 1.13 1.53; F5 -1.39 -2.02 2.35; Si(s) -1.91 -1.12 -0.16; Cl(l) -1.45 4.19 1.39; Cl(l) 2.12 2.58 2.04; Cl(l) -4.88 0.65 1.40"}}, "notes": ["In RPBE the reactant lies above the free molecule at this structure, so barriers and rates from that state mean little there."], "run_times": ["a search for a fragment's layers with the learned potential PET-MAD (107 atoms): 3,596 s on 16 vCPUs (AMD EPYC).", "anneals by molecular dynamics, and relaxations with a learned potential, and not DFT (95 atoms): 55 s on one shared H100.", "relaxations with a learned potential, and not DFT (95 atoms): 1 s on one shared H100.", "rev-vdW-DF2 relaxation of a slab in our DFT code, 5 runs (95 atoms): 61 to 256 s each on 16 vCPUs (AMD EPYC, Intel Xeon).", "rev-vdW-DF2 single point on a slab in our DFT code, with a search for lower electronic states, 4 runs (95 to 100 atoms): 81 to 500 s each on 16 vCPUs (AMD EPYC, Intel Xeon).", "a search for a fragment's poses with the learned potential PET-MAD (92 atoms): 223 s on 16 vCPUs (AMD EPYC).", "a search for a step's saddles with the learned potential PET-MAD, 2 runs (92 to 100 atoms): 2,120 to 2,274 s each on 16 vCPUs (AMD EPYC).", "a search for a fragment's poses among spectators with the learned potential PET-MAD (100 atoms): 482 s on 16 vCPUs (AMD EPYC).", "rev-vdW-DF2 search for a saddle and its ends in our DFT code, with the learned potential PET-MAD choosing the steps (100 atoms): 1,132 s on 16 vCPUs (AMD EPYC).", "r²SCAN+rVV10 single point on a slab in our DFT code, with a search for lower electronic states, 2 runs (95 to 100 atoms): 136 to 171 s each on 16 vCPUs (AMD EPYC).", "optB88-vdW single point on a slab in our DFT code, with a search for lower electronic states, 2 runs (95 to 100 atoms): 60 to 94 s each on 16 vCPUs (AMD EPYC, Intel Xeon).", "RPBE single point on a slab in our DFT code, with a search for lower electronic states, 2 runs (95 to 100 atoms): 38 to 95 s each on 16 vCPUs (AMD EPYC, Intel Xeon).", "rev-vdW-DF2 force constants of an adsorbate by finite differences in our DFT code (100 atoms): 773 s on 16 vCPUs (Intel Xeon)."]}